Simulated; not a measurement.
{"formula": "Rb2LiCuH4", "space_group": "Fddd", "property": "effective masses", "method": {"name": "r²SCAN without spin–orbit coupling or phonons, as the bare bands' conductivity masses, averaged over each edge's carriers at 300 K", "program": "The DFT code and BoltzTraP2 26.3.1", "known_error": "We have no test on bands as narrow as its holes', whose masses depend strongly on the functional, and whose real carriers often hop as small polarons, while in our tests the electrons' masses of 12 semiconductors were 8% off HSE06's."}, "notes": ["A carrier's mass is the harmonic mean over directions.", "The distance to the next band is the least at one k-point, among the states within 0.1 eV of the edge.", "Coordinates of k are in the reciprocal axes of the conventional cell.", "The remaining notes are on the crystal's structure and ground state.", "The gap in r²SCAN is typically 20 to 30% too narrow, by our tests."], "values": {"electron_mass_mₑ": 0.46, "electron_masses_by_direction_mₑ": {"along a": 0.34, "along b": 0.51, "along c": 0.58}, "electron_density_of_states_mass_mₑ": 0.73, "effective_density_of_conduction_states_at_300_K_per_cm3": 1.6e+19, "conduction_bottom_at": "near k = (0.49, 0, 0)", "distance_to_the_next_conduction_band_eV": 1.04, "hole_mass_mₑ": 4.1, "hole_masses_by_direction_mₑ": {"along a": 2.0, "along c": 5.8, "along b": 17}, "hole_density_of_states_mass_mₑ": 6.4, "effective_density_of_valence_states_at_300_K_per_cm3": 4e+20, "valence_top_at": "near k = (0.49, 0, 0)", "distance_to_the_next_valence_band_eV": 0.0}, "structure": {"origin_choice": 2, "cell": {"a": 4.706, "b": 11.464, "c": 20.906}, "sites": [["Rb", "16g", 0.125, 0.125, 0.2978], ["Li", "8a", 0.125, 0.125, 0.125], ["Cu", "8b", 0.125, 0.125, 0.625], ["H", "32h", 0.0933, 0.2924, 0.8325]], "relaxed_in": "r²SCAN", "starting_structure": "a calculated one from the Alexandria database"}, "ground_state": {"method": "r²SCAN", "program": "dft", "energy_above_hull_meV_per_atom": 0, "magnetic_order": "none"}, "run_times": {"this_property": ["r²SCAN single point with band energies, 6 runs (16 atoms, 48 k-points): from 8 s (bands at 48 k-points) to 12 s (bands at 320 k-points) on 16 vCPUs (AMD EPYC), summing to 58 s.", "BoltzTraP2, band interpolation and Boltzmann transport (16 atoms, 6 bands, 570 irreducible k-points): 16 s on 4 vCPUs (Intel Xeon).", "Together these used 17 vCPU-minutes."]}}